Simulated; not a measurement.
{"formula": "FeNi3", "space_group": "Pm-3m", "property": "dilute substitutional solute", "of": {"solute": "Pd"}, "method": {"name": "r²SCAN supercell, relaxed in a fixed cell and corrected for its strain", "program": "dft", "known_error": "In pure non-magnetic metals, plain r²SCAN missed 22 measured heats of solution by 0.13 eV on average and up to 0.5, 32 changes of volume by 0.6 Å³ and up to 3.8, with transition metals' the worst, and 18 bindings with a vacancy by 0.07 eV and up to 0.2, and all three heats at saturation were 0.3 to 0.7 eV too high; no compound was checked; no magnet was checked in this functional."}, "notes": ["Those differ slightly, which adds to the error of any difference between the runs, and can by itself fail a check.", "One atom of Pd took the place of one of Ni or Fe in a ferromagnetic supercell of 64 atoms that repeats every 9.9 Å, and the atoms were relaxed in the fixed cell. Each of two unlike sites was calculated.", "No site between the atoms was calculated. Each relaxation kept its starting symmetry, so a lower form with less would have been missed. Zero-point motion and the entropy of vibrations are left out.", "The remaining notes are on the crystal's structure and ground state.", "r²SCAN can give a metal moments that are too large, or that the real one lacks, and can choose the wrong order."], "structure": {"cell": {"a": 3.514}, "sites": [["Fe", "1a", 0, 0, 0], ["Ni", "3c", 0, 0.5, 0.5]], "relaxed_in": "r²SCAN", "starting_structure": "a measured one from the Crystallography Open Database"}, "values": {"replaces": "Ni", "heat_of_solution_from_its_element_eV": 0.14, "chemical_potential_of_the_replaced_atom_for_that_heat_from_its_element_eV": -0.16, "heat_of_solution_at_saturation_eV": 0.34, "change_of_volume_Å3_per_solute_atom": 5.3, "solute_moment_μB": 0.3}, "ground_state": {"method": "r²SCAN", "program": "dft", "energy_above_hull_meV_per_atom": 0, "magnetic_order": "ferromagnetic"}, "notes_on_the_results": {"notes": ["Its heat of solution on Ni is 0.14 eV, counted from fcc Pd (space group Fm-3m, ferromagnetic in r²SCAN, unlike the real metal; the moments lower it by about 10 meV per atom). That is for the growth of the host that favours the solute most, with a chemical potential, counted from the element at 0 K, of −0.16 eV for Ni, in equilibrium with solid FeNi from the Materials Project. It would be 0.32 eV on Fe, in the growth that favours each. At saturation the heat on Ni is 0.34 eV, with chemical potentials, counted from the elements at 0 K, of −0.16 eV for Pd and −0.12 eV for Ni, in equilibrium with solid FePd₂ from Alexandria and solid Fe₂NiPd₆ from Alexandria. The higher that is, the less dissolves.", "Relaxing moves the nearest atoms: 4 Fe by 0.05 Å outwards on average; 8 Ni by 0.04 Å outwards on average. By the cell's stress and the host's bulk modulus, each atom of Pd would swell the crystal by 5.3 Å³, or 49% of a mean atom's volume. For the fixed cell's strain, 0.02 eV has been taken off its energy there. The Pd has a moment of 0.33 μB, along the host's. It changes the crystal's net moment by −0.35 μB."]}, "run_times": {"this_property": ["Choice of a supercell: 2 s on 16 vCPUs (Intel Xeon).", "r²SCAN single point, 3 runs (4 atoms, 3,456 k-points, spin-polarised): 9 to 12 s each on 4 vCPUs (AMD EPYC), summing to 31 s.", "r²SCAN single point, 5 runs (64 atoms, spin-polarised): from 31 s (3×3×3 k-mesh) to 3.9 min (6×6×6 k-mesh) on 16 vCPUs (AMD EPYC), summing to 7.6 min.", "r²SCAN relaxation in a fixed cell, 4 runs (64 atoms, 3×3×3 k-mesh, spin-polarised): from 41 s to 64 s (both of those: 4 steps) on 16 vCPUs, summing to 3.5 min.", "r²SCAN single point (64 atoms, 3×3×3 k-mesh, spin-polarised): 2.8 min on 16 vCPUs (AMD EPYC).", "Together these used 3.8 vCPU-hours.", "Its runs, timed or not, include those on the perfect crystal, but not any shared ones behind its elements' energies and its competing phases."]}}